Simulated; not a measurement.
{"formula": "ZnCoO(PO4)", "space_group": "P-1", "property": "orbital make-up of the electronic states", "method": {"name": "r²SCAN+U (U = 2.3 eV on Co), with Löwdin's projections of the states", "program": "our DFT code", "known_error": "In our tests on eleven compounds of Cr to Ni, VASP's U, which acts on other orbitals than our DFT code's, gave the d states 1 to 9 points more of the valence edge, in one made the lowest empty state another band's, and moved the d states' centre up by up to 0.4 eV and the anion's p down by up to 0.6 in the five where those were compared, while another choice of orbitals often changes a share by 10 to 60% of itself."}, "notes": ["Our DFT code projects the states on free atoms' orbitals, made orthogonal by Löwdin's method, and our own script averages over energy, so counts and shares are approximate.", "A shell's centre is the mean energy of the middle 80% of its filled states, over all its element's atoms, and its marks are the means around their 10% and 90% points. Its count includes its share of the bonds, so a formally empty shell has one too.", "What a shell has below the lowest energy that is counted, as in the 2s bands of N, O and F, is left out, so its count can be short.", "In our tests against measurement (in arXiv:1505.05245 and arXiv:2007.11150), r²SCAN put the d states of Zn and Cd 1.6 to 3.2 eV too high.", "Energies are from the valence-band top, and states are counted down to −12 eV, or −17 for Zn 3d. A shell may have gaps between its marks, so its centre is a mean and needn't be a level. Weight in a distant band can pull a mark far out, and the centre too.", "The U lowers the filled states of the shell that it acts on and raises the empty ones, so these figures depend on its size.", "The shares of the highest filled and the lowest empty state are means over any states that are degenerate with them. Those within 0.3 eV can differ, since a flatter band nearby can outweigh that state.", "The rest of the states lies in shells that aren't named, such as most elements' outer s, or in no orbital, as between the atoms. Most metals' empty p shells aren't projected on, so their neighbours' counts and shares take in part of that weight.", "The remaining notes are on the crystal's structure and ground state.", "In our tests on oxides, the gap in r²SCAN with a U missed measured ones by 0.5 eV on average, and was about as often too wide as too narrow.", "r²SCAN+U can choose the wrong magnetic order, or give one to a crystal that really has none."], "caution": "The crystal's structure or ground state is in some doubt; see the notes after the results.", "values": {"filled_shells": {"Zn 3d": {"electrons_per_atom": 9.9, "centre_eV": -4.74, "lower_mark_eV": -6.0, "upper_mark_eV": -2.8}, "Co 3d": {"electrons_per_atom": 6.8, "centre_eV": -4.68, "lower_mark_eV": -7.1, "upper_mark_eV": -1.3}, "P 3p": {"electrons_per_atom": 1.0, "centre_eV": -5.64, "lower_mark_eV": -7.1, "upper_mark_eV": -2.7}, "O 2p": {"electrons_per_atom": 5.1, "centre_eV": -3.34, "lower_mark_eV": -7.0, "upper_mark_eV": -0.8}}, "shares_within_0.3_eV_of_the_valence_band_top_percent": {"O 2p": 74, "Co 3d": 20, "Zn 3d": 2, "the rest": 4}, "shares_within_0.3_eV_of_the_conduction_band_bottom_percent": {"Co 3d": 80, "O 2p": 18, "the rest": 2}, "shares_of_the_highest_filled_state_percent": {"O 2p": 76, "Co 3d": 18, "Zn 3d": 2, "the rest": 4}, "shares_of_the_lowest_empty_state_percent": {"Co 3d": 81, "O 2p": 16, "the rest": 2}}, "structure": {"cell": {"a": 5.136, "b": 5.484, "c": 6.833, "alpha": 105.14, "beta": 106.13, "gamma": 100.36}, "sites": [["Zn", "2i", 0.2722, 0.6546, 0.2648], ["Co", "1a", 0, 0, 0], ["Co", "1b", 0, 0, 0.5], ["P", "2i", 0.3277, 0.6402, 0.7603], ["O", "2i", 0.0912, 0.638, 0.8634], ["O", "2i", 0.1086, 0.9468, 0.262], ["O", "2i", 0.2603, 0.7662, 0.5825], ["O", "2i", 0.3356, 0.3528, 0.6562], ["O", "2i", 0.3888, 0.2264, 0.0645]], "relaxed_in": "r²SCAN+U (U = 2.3 eV on Co)", "starting_structure": "a calculated one from the Materials Project"}, "ground_state": {"method": "r²SCAN+U", "program": "our DFT code", "energy_above_hull_meV_per_atom": 49, "magnetic_order": "antiferromagnetic", "kind_of_order_is_decided_in_this_method": false}, "notes_on_the_results": {"notes": ["The remaining notes are on the crystal's structure and ground state.", "The crystal's relaxation began in space group P1 with 16 atoms in the primitive cell, and ended within 0.03 Å of the higher symmetry of space group P-1.", "The electrons with a U may settle in several states, and this is the lowest that a search found in this cell."]}, "run_times": {"this_property": ["Our DFT code, r²SCAN+U single point with density of states (32 atoms, 60 k-points, 648-point k-mesh for the density of states, spin-polarised): 7.6 min on 16 vCPUs (AMD EPYC)."]}}